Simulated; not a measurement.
{"formula": "AgBiS2", "space_group": "R-3m", "property": "elastic stiffness", "method": {"name": "r²SCAN, from the stresses under strains of about 1% with the atoms relaxed, at 0 K", "program": "dft", "known_error": "In our tests of r²SCAN on semiconductors and insulators without moments, the bulk modulus was typically 6% from the measured one (167 crystals), and the shear modulus 4%, mostly too high (57)."}, "notes": ["The constants are the independent ones, in Voigt's notation, with x along a and y in the plane of a and b.", "The first three moduli are a polycrystal's, as Hill's means of Reuss's and Voigt's bounds, and they give the sound speeds and the Debye temperature. The hydrostatic bulk modulus is a single crystal's, in the limit of zero pressure. The minimum conductivity is Cahill's estimate of what vibrations alone would carry in the same solid fully disordered, at high temperature, and isn't the crystal's.", "An elastically stable crystal can still have unstable vibrations.", "The values leave out spin–orbit coupling.", "The remaining notes are on the crystal's structure and ground state.", "A measured crystal that otherwise matches it is reported with a distortion to a lower symmetry, which the calculated one lacks.", "A real form can lie above another if it is made at high pressure or temperature. DFT can also misrank two forms, as r²SCAN puts rutile above anatase, and hcp Co above bcc.", "r²SCAN puts Cu's and Ag's filled d levels too high, so such a compound's gap is typically 0.6 to 1.1 eV too narrow, and can close.", "With spin–orbit coupling a gap in r²SCAN is usually too narrow, so it needn't be nearer the real one than the gap without."], "values": {"bulk_modulus_GPa": 67.8, "shear_modulus_GPa": 18.3, "young_modulus_GPa": 50.3, "poisson_ratio": 0.38, "elastically_stable": true, "elastic_constants_GPa": {"C11": 109, "C12": 56.6, "C13": 51.7, "C33": 81.2, "C44": 12.3, "C14": -1.3}, "density_g_per_cm3": 7.11, "hydrostatic_bulk_modulus_GPa": 66.8, "bulk_modulus_bounds_GPa": [66.8, 68.7], "shear_modulus_bounds_GPa": [17.2, 19.4], "universal_anisotropy_index": 0.66, "bulk_over_shear_modulus": 3.71, "young_moduli_along_x_y_z_GPa": [68.1, 68.1, 48.9], "linear_compressibilities_along_x_y_z_per_TPa": [3.65, 3.65, 7.66], "longitudinal_sound_speed_km_per_s": 3.6, "transverse_sound_speed_km_per_s": 1.6, "mean_sound_speed_km_per_s": 1.81, "debye_temperature_K": 192, "minimum_lattice_thermal_conductivity_W_per_m_K": 0.48}, "measured": ["The measured hardness is 0.738 GPa, a Vickers hardness, under 0.49 N, from two indentations, by microindentation, on natural grains, for the crystal whose published structure has space group P-3m1 (Harris and Thorpe, The Canadian Mineralogist, 1969).", "A hardness depends on the load, and on the sample's defects and grain size.", "Measured on AgBiS2 (matildite, P-3m1): density 6.9 g/cm³.", "Measured on AgBiS2 (matildite, P-3m1): density 6.99 g/cm³ (calculated from cell, X-ray).", "Measured on AgBiS2 (matildite, P-3m1): density 6.9 g/cm³ (measured density).", "Measured on AgBiS2 (cation-disordered rock salt cubic, Fm-3m): longitudinal speed of sound 3047 m/s, or 3.047 km/s.", "Measured on AgBiS2 (cation-disordered rock salt cubic, Fm-3m): longitudinal speed of sound 3047 m/s.", "Measured on AgBiS2 (cation-disordered rock salt cubic, Fm-3m): transverse speed of sound 1476 m/s."], "structure": {"cell": {"a": 4.027, "c": 19.014}, "sites": [["Ag", "3a", 0, 0, 0], ["Bi", "3b", 0, 0, 0.5], ["S", "6c", 0, 0, 0.2524]], "relaxed_in": "r²SCAN", "starting_structure": "a measured one from the Crystallography Open Database"}, "ground_state": {"method": "r²SCAN", "program": "dft", "energy_above_hull_meV_per_atom": 10, "magnetic_order": "none"}, "notes_on_the_results": {"notes": ["The remaining notes are on the crystal's structure and ground state.", "The crystal's relaxation began in space group P-3m1 with 12 atoms in the primitive cell, and ended within 0.03 Å of the higher symmetry of space group R-3m.", "The crystal lies 10 meV per atom above another structure of this formula, one from our own calculations in space group P3_121."]}, "run_times": {"this_property": ["r²SCAN relaxation in a fixed cell for the elastic constants, 4 runs (4 atoms, 700 k-points): from 7 s (2 steps) to 11 s (3 steps) on 16 vCPUs (AMD EPYC), summing to 35 s.", "r²SCAN relaxation in a fixed cell for the elastic constants (4 atoms, 700 k-points, 2 steps): 12 s on 4 vCPUs (AMD EPYC).", "Together these used 10 vCPU-minutes."]}}